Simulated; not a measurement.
{"formula": "BaPtF6", "space_group": "R-3", "property": "elastic stiffness", "method": {"name": "r²SCAN, from the stresses under strains of about 1% with the atoms relaxed, at 0 K", "program": "dft", "known_error": "In our tests of r²SCAN on semiconductors and insulators without moments, the bulk modulus was typically 6% from the measured one (167 crystals), and the shear modulus 4%, mostly too high (57)."}, "notes": ["The constants are the independent ones, in Voigt's notation, with x along a and y in the plane of a and b.", "The first three moduli are a polycrystal's, as Hill's means of Reuss's and Voigt's bounds, and they give the sound speeds and the Debye temperature. The hydrostatic bulk modulus is a single crystal's, in the limit of zero pressure. The minimum conductivity is Cahill's estimate of what vibrations alone would carry in the same solid fully disordered, at high temperature, and isn't the crystal's.", "An elastically stable crystal can still have unstable vibrations.", "The values leave out spin–orbit coupling.", "The remaining notes are on the crystal's structure and ground state.", "In our tests on compounds of Rh, Ir, Pd, Pt or Au with oxygen or a halogen, the gap in r²SCAN was typically 30 to 50% narrower than HSE06's, which may itself be too wide.", "With spin–orbit coupling a gap in r²SCAN is usually too narrow, so it needn't be nearer the real one than the gap without."], "values": {"bulk_modulus_GPa": 45.0, "shear_modulus_GPa": 26.5, "young_modulus_GPa": 66.5, "poisson_ratio": 0.25, "elastically_stable": true, "elastic_constants_GPa": {"C11": 79.2, "C12": 22.7, "C13": 22.5, "C33": 116, "C44": 20.1, "C14": -0.6, "C15": -1.2}, "density_g_per_cm3": 6.52, "hydrostatic_bulk_modulus_GPa": 44.4, "bulk_modulus_bounds_GPa": [44.4, 45.6], "shear_modulus_bounds_GPa": [25.5, 27.5], "universal_anisotropy_index": 0.41, "bulk_over_shear_modulus": 1.7, "young_moduli_along_x_y_z_GPa": [70.2, 70.2, 106], "linear_compressibilities_along_x_y_z_per_TPa": [8.65, 8.65, 5.25], "longitudinal_sound_speed_km_per_s": 3.51, "transverse_sound_speed_km_per_s": 2.02, "mean_sound_speed_km_per_s": 2.24, "debye_temperature_K": 275, "minimum_lattice_thermal_conductivity_W_per_m_K": 0.72}, "structure": {"cell": {"a": 7.376, "c": 7.245}, "sites": [["Ba", "3a", 0, 0, 0], ["Pt", "3b", 0, 0, 0.5], ["F", "18f", 0.0651, 0.231, 0.6673]], "relaxed_in": "r²SCAN", "starting_structure": "a calculated one, made by putting other elements into a structure from the Materials Project or the Crystallography Open Database and relaxing it with the learned potential PET-OMat"}, "ground_state": {"method": "r²SCAN", "program": "dft", "energy_above_hull_meV_per_atom": 0, "magnetic_order": "none"}, "run_times": {"this_property": ["r²SCAN relaxation in a fixed cell for the elastic constants, 5 runs (8 atoms, 160 k-points): from 9 s (1 step) to 45 s (4 steps) on 4 vCPUs (Intel Xeon), summing to 2.1 min."]}}